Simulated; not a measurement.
{"formula": "TiCrIrAl", "space_group": "F-43m", "property": "band gap", "method": {"name": "HSE06, without phonons or spin–orbit coupling", "program": "dft", "known_error": "In our tests HSE06 closed several narrow gaps, of up to 0.3 eV, and an optical one of 0.75 eV. A zero can also be false where the real crystal has a lower symmetry."}, "notes": ["The remaining notes are on the crystal's structure and ground state.", "r²SCAN puts the magnetic metals Cr, Fe and Co too low in energy beside many of their compounds, so one that has been made can seem unstable, most of all where that element is among its competing phases.", "r²SCAN can give a metal moments that are too large, or that the real one lacks, and can choose the wrong order."], "caution": "Some of these results are doubtful; see the notes after them.", "structure": {"cell": {"a": 6.081}, "sites": [["Ti", "4a", 0, 0, 0], ["Cr", "4c", 0.25, 0.25, 0.25], ["Ir", "4d", 0.75, 0.75, 0.75], ["Al", "4b", 0.5, 0.5, 0.5]], "relaxed_in": "r²SCAN", "starting_structure": "a calculated one from the Open Quantum Materials Database"}, "values": {"band_gap_eV": 0.0}, "ground_state": {"method": "r²SCAN", "program": "dft", "energy_above_hull_meV_per_atom": 38, "band_gap_eV": 0.0, "band_gap_with_spin_orbit_eV": 0.0, "magnetic_order": "ferromagnetic", "kind_of_order_is_decided_in_this_method": false}, "notes_on_the_results": {"notes": ["It isn't counted as a half-metal in HSE06: the minority spin has a gap of 1.64 eV, but the Fermi level lies at or beyond its upper edge.", "HSE06's result is from a start with a U on the d or f orbitals (but none in the result), which ends 2 meV per atom below the usual start, with no atom moved.", "The moments change markedly in HSE06: one on Cr is 3.60 μB, against 1.49 μB in r²SCAN.", "In a metal a hybrid usually overstates the moments of d electrons, so the larger moment needn't be the right one.", "The remaining notes are on the crystal's structure and ground state.", "The magnetic order is undecided, since the lowest states are too close to rank with confidence.", "A distortion to a lower symmetry shifts atoms by up to 0.06 Å, which is averaged out in the structure that is given.", "Spin–orbit coupling takes the ground state's density of states at the Fermi level from 0.69 to 0.29 per eV per atom. So large a change may come from a sharp peak, and is then unreliable."]}, "run_times": {"this_property": ["HSE06 single point with band energies (8 atoms, 196 k-points, bands at 8 k-points, spin-polarised): 5.3 min on 16 vCPUs (AMD EPYC).", "HSE06 single point (8 atoms, 196 k-points, spin-polarised): 42 s on 16 vCPUs (AMD EPYC).", "HSE06 single point with band energies (8 atoms, 196 k-points, bands at 8 k-points, spin-polarised): 1.8 min on 16 vCPUs (AMD EPYC).", "Together these used 2.1 vCPU-hours."]}}